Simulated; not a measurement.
{"formula": "Cs4RbAg3F12", "space_group": "I4/mmm", "property": "relaxed structure and formation energy", "method": {"name": "r²SCAN", "program": "dft", "known_error": "On oxides and halides in our tests, it missed measured formation enthalpies by 0.07 eV per atom and volumes by 1% on average. Its competing phases and elements may have used any of our builds. Put on one zero, their energies agreed within 0.13 meV per atom in nine of ten, but about one magnetic run in fifty ended in another state."}, "notes": ["A learned potential took the relaxation's first steps, and DFT finished it. No distortion of lower symmetry was looked for, except any that an order of spins or orbitals brings, so the crystal may be unstable against one.", "The hull is built from a list of measured and predicted phases of these elements, in the same method. Most of those were relaxed by a learned potential and then loosely by DFT, which in a few left the potential's cell as it was.", "In our tests the cohesive energies of 22 transition metals missed by 0.4 eV per atom on average, and a compound carries its elements' errors in proportion.", "The states at the Fermi level are averaged over about 0.1 eV.", "A label such as Ag1 counts that element's sites, in the structure's order.", "The formation energy is relative to bcc Cs, bcc Rb, fcc Ag and F₂ molecules.", "Our list of phases has no other structure of this formula, so none was compared.", "Without a U, r²SCAN can turn an insulating oxide or halide with moments into a metal.", "r²SCAN can give a metal moments that are too large, or that the real one lacks, and can choose the wrong order."], "caution": "Some of these results are doubtful; see the notes after them.", "values": {"formation_energy_eV_per_atom": -2.203, "energy_above_hull_meV_per_atom": 13, "cohesive_energy_eV_per_atom": 3.33, "band_gap_eV": 0.0, "states_at_fermi_level_per_eV_per_atom": 0.06, "unenhanced_sommerfeld_coefficient_mJ_per_K2_per_mol_of_atoms": 0.13, "density_g_per_cm3": 5.09, "volume_Å3_per_atom": 19.05, "magnetic_order": "ferrimagnetic", "kind_of_order_is_decided_in_this_method": false, "net_moment_μB_per_formula_unit": 2.0, "dimensions_of_bonding": 3, "is_polar": false, "nearest_neighbours_Å": {"Ag–F": 1.99, "Rb–F": 2.54, "Cs–F": 3.23}, "neighbours": {"Cs": "12 F (6 at 3.23 and 6 at 3.24 Å) [CsF₁₂ cuboctahedron]", "Rb": "6 F (4 at 2.54 and 2 at 2.58 Å) [RbF₆ octahedron]", "Ag1": "6 F (2 at 1.99 and 4 at 2.38 Å, the nearest two 180° apart) [AgF₆ octahedron, uneven bonds]", "Ag2": "6 F (2 at 2.03, 2 at 2.18 and 2 at 2.29 Å) [AgF₆ octahedron, uneven bonds]", "F1 and F4": "2 Ag at 2.18 to 2.38 Å (180° apart) and 4 Cs at 3.23 Å", "F2 and F3": "1 Ag at 1.99 to 2.03 Å, 1 Rb at 2.54 to 2.58 Å and 4 Cs at 3.24 Å"}, "shortest_distances_of_other_pairs_Å": {"Cs–Rb": 3.96, "Cs–Ag": 3.96}, "lowest_mixture_of_other_formulas": [{"formula": "CsAgF3", "space_group": "I4/mcm", "share_of_atoms": 0.5, "formation_energy_eV_per_atom": -2.085, "structure_is_from": "the Materials Project"}, {"formula": "Cs2RbAgF6", "space_group": "Fm-3m", "share_of_atoms": 0.5, "formation_energy_eV_per_atom": -2.346, "structure_is_from": "Alexandria"}], "energy_above_that_mixture_meV_per_atom": 13}, "structure": {"cell": {"a": 9.131, "c": 9.142}, "sites": [["Cs", "8f", 0.25, 0.25, 0.25], ["Rb", "2a", 0, 0, 0], ["Ag", "2b", 0, 0, 0.5], ["Ag", "4c", 0, 0.5, 0], ["F", "4d", 0, 0.5, 0.25], ["F", "4e", 0, 0, 0.2824], ["F", "8i", 0.2782, 0, 0], ["F", "8j", 0.2388, 0.5, 0]], "relaxed_in": "r²SCAN", "before_relaxation": {"source": "a calculated one from the Alexandria database", "space_group": "Im-3m", "cell": {"a": 9.285}, "sites": [["Cs", "8c", 0.25, 0.25, 0.25], ["Rb", "2a", 0, 0, 0], ["Ag", "6b", 0, 0.5, 0.5], ["F", "12d", 0.25, 0, 0.5], ["F", "12e", 0.2801, 0, 0]]}}, "notes_on_the_results": {"notes": ["The crystal's relaxation began in space group Im-3m with 20 atoms in the primitive cell, and didn't keep that symmetry.", "Through its 6 F, each Ag shares corners with 4 Ag (Ag–F–Ag 180°). That count leaves out Cs and Rb.", "The magnetic order is undecided, since the lowest states are too close to rank with confidence.", "Against the structure on which the magnetic orders were first compared, the lowest one's relaxation shifts atoms by up to 0.10 Å.", "It has no gap, as the valence and conduction bands overlap, by at least 0.23 eV."]}, "run_times": {"relaxation_and_ground_state": ["The learned potential PET-MAD, first guess at the structure, which DFT may not use (20 atoms): 17 s on 4 vCPUs (AMD EPYC).", "r²SCAN single point, 12 runs (20 atoms): from 12 s (5×5×5 k-mesh, light settings) to 37 s (4×4×4 k-mesh, spin-polarised, light settings) on 4 vCPUs (Intel Xeon), summing to 5.5 min.", "r²SCAN single point, 9 runs (spin-polarised): from 7 s (20 atoms, 5×5×5 k-mesh, light settings) to 33 s (20 atoms, 4×4×4 k-mesh, light settings) on 16 vCPUs, summing to 3.0 min.", "r²SCAN relaxation, 3 runs (spin-polarised): from 6 s (20 atoms, 5×5×5 k-mesh, 5 steps) to 32 s (40 atoms, 54 k-points, 4 steps) on 16 vCPUs, summing to 69 s.", "r²SCAN single point (20 atoms, 5×5×5 k-mesh, spin-polarised, light settings): 35 s on 16 vCPUs (Intel Xeon).", "r²SCAN single point with band energies, 6 runs (20 atoms, 5×5×5 k-mesh, spin-polarised): from 19 s (bands at 9 k-points) to 45 s (bands at 62 k-points) on 16 vCPUs, summing to 3.1 min.", "Together these used 2.5 vCPU-hours."]}}